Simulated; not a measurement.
{"formula": "NdScO3", "space_group": "Pnma", "property": "relaxed structure and ground state", "method": {"name": "RPBE", "program": "our DFT code", "in_general": "The crystal is relaxed with density functional theory in our DFT code, a plane-wave PAW code, using RPBE, a GGA functional, with spin. DFT starts from a learned potential's guess (PET-MAD or PET-OMat) where that lies near the starting structure, and from the starting structure too where the guess goes far. A few collinear magnetic orders are tried wherever a moment survives, and the relaxation keeps the starting symmetry unless such an order lowers it. All this is at 0 K, for perfectly ordered crystals, without zero-point energy, spin–orbit coupling, a Hubbard U or long-range dispersion forces.", "caveats": ["Holding 4f in the core can leave false steps in formation energy against La and Lu, which keep it in the valence. We haven't measured them in RPBE. A frozen 4f shell overstates the lanthanides' contraction. In our r²SCAN tests against measured cells, insulators' volumes were typically 2% too large with Pr or Nd and 1 to 2% too small with Dy to Tm, against 0.5% too large with Y, La or Lu.", "Our PAW files hold the 4f electrons of Nd in the core, as those of a trivalent ion, so its 4f moments and levels are left out unless a method treats that shell by name."]}, "notes": ["Nd is calculated as trivalent, with its 4f electrons held in the core, so their moment and levels are left out. Its PAW file is pslibrary's, regenerated by Quantum ESPRESSO 7.5's atomic code with an added f projector that was set by agreement with VASP.", "Holding 4f in the core can leave false steps in formation energy against La and Lu, which keep it in the valence. We haven't measured them in RPBE. A frozen 4f shell overstates the lanthanides' contraction. In our r²SCAN tests against measured cells, insulators' volumes were typically 2% too large with Pr or Nd and 1 to 2% too small with Dy to Tm, against 0.5% too large with Y, La or Lu."], "structure": {"cell": {"a": 5.877, "b": 8.168, "c": 5.65}, "sites": [["Nd", "4c", 0.0554, 0.25, 0.4833], ["Sc", "4a", 0, 0, 0], ["O", "4c", 0.4573, 0.25, 0.6116], ["O", "8d", 0.2005, 0.5593, 0.6999]], "relaxed_in": "RPBE", "starting_structure": "a measured one from the Crystallography Open Database", "before_relaxation": {"space_group": "Pnma", "cell": {"a": 5.777, "b": 8.007, "c": 5.581}, "sites": [["Nd", "4c", 0.0526, 0.25, 0.4872], ["Sc", "4a", 0, 0, 0], ["O", "4c", 0.4573, 0.25, 0.6056], ["O", "8d", 0.1961, 0.5573, 0.6983]]}}, "values": {"volume_Å3_per_atom": 13.56, "density_g_per_cm3": 5.81, "formation_energy_eV_per_atom": -3.271, "band_gap_eV": 4.35, "least_direct_gap_eV": 4.35, "magnetic_order_without_4f_moments": "none"}, "measured": ["Measured at an unlisted temperature: a = 5.777 Å, b = 8.007 Å and c = 5.581 Å (Liferovich and Mitchell, Journal of Solid State Chemistry 177, 2188, 2004; COD 1532827). The relaxed volume is 5.1% larger. In the measured cell, the relaxed fractional coordinates put every atom within 0.04 Å of its measured place."], "notes_on_the_results": {"notes": ["Relaxed NdScO₃: space group Pnma, 20 atoms in the primitive cell, 13.56 Å³ per atom, 5.81 g/cm³", "Neighbours: Nd has 8 O at 2.36 to 2.93 Å [1 more O at 3.41 Å]. Sc has 6 O (2 at 2.12 and 4 at 2.15 Å) [ScO₆ octahedron]. O1 has 2 Sc at 2.15 Å and 2 Nd at 2.36 and 2.47 Å. O2 has 2 Sc at 2.12 and 2.15 Å (146° apart) and 3 Nd (1 at 2.40, 1 at 2.65 and 1 at 2.93 Å). The shortest Nd–Sc distance is 3.32 Å and Nd–Nd 3.95 Å.", "Formation energy: −3.271 eV per atom, from double hcp Nd (space group P6_3/mmc), hcp Sc (space group P6_3/mmc, ferromagnetic in RPBE, unlike the real metal) and O₂ molecules.", "Magnetism: no moments survive from a start with parallel spins. Nd's 4f moment is left out, since its 4f electrons are held in the core.", "Band gap (RPBE): 4.35 eV, direct, at Γ."]}, "run_times": {"this_calculation": ["The learned potential PET-OMat, first guess at the structure, which DFT may not use (20 atoms): 8 s on 4 vCPUs (AMD EPYC).", "Our DFT code, RPBE single point, 2 runs (20 atoms): 22 s (150 k-points) and 23 s (36 k-points, spin-polarised) on 4 vCPUs (Intel Xeon).", "Our DFT code, RPBE relaxation (20 atoms, 36 k-points, 7 steps): 58 s on 4 vCPUs (Intel Xeon).", "Our DFT code, RPBE single point with band energies (20 atoms, 36 k-points, bands at 72 k-points): 7 s on 16 vCPUs (AMD EPYC).", "Our DFT code, RPBE single point with band energies (20 atoms, 36 k-points, bands at 4 k-points): 10 s on 4 vCPUs (Intel Xeon).", "Together these used 9.9 vCPU-minutes."]}}